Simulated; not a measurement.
{"formula": "Ba2ScHfS6", "space_group": "Fm-3m", "property": "relaxed structure and formation energy", "method": {"name": "r²SCAN+rVV10", "program": "dft", "known_error": "On compounds with a large volume per atom in our tests, it missed measured formation enthalpies by 0.06 eV per atom and volumes by 1.7% on average. Its competing phases and elements may have used any of our builds. Put on one zero, their energies agreed within 0.13 meV per atom in nine of ten, but about one magnetic run in fifty ended in another state."}, "notes": ["A learned potential took the relaxation's first steps, and DFT finished it. No distortion of lower symmetry was looked for, except any that an order of spins or orbitals brings, so the crystal may be unstable against one.", "The values with spin–orbit coupling rest on a further run, with no atom moved. All the others leave it out.", "The hull is built from a list of measured and predicted phases of these elements, in the same method. Most of those were relaxed by a learned potential and then loosely by DFT, which in a few left the potential's cell as it was.", "In our tests the cohesive energies of 22 transition metals missed by 0.4 eV per atom on average, and a compound carries its elements' errors in proportion.", "The states at the Fermi level are averaged over about 0.1 eV.", "Our list of phases has no other structure of this formula, so none was compared.", "This is the lowest state found from eight collinear starts."], "caution": "Some of these results are doubtful; see the notes after them.", "values": {"formation_energy_eV_per_atom": -2.075, "energy_above_hull_meV_per_atom": 87, "cohesive_energy_eV_per_atom": 5.46, "band_gap_eV": 0.0, "states_at_fermi_level_per_eV_per_atom": 0.39, "unenhanced_sommerfeld_coefficient_mJ_per_K2_per_mol_of_atoms": 0.93, "density_g_per_cm3": 4.64, "volume_Å3_per_atom": 24.68, "magnetic_order": "none", "kind_of_order_is_decided_in_this_method": false, "formation_energy_with_spin_orbit_eV_per_atom": -2.074, "band_gap_with_spin_orbit_eV": 0.0, "states_at_fermi_level_with_spin_orbit_per_eV_per_atom": 0.4, "dimensions_of_bonding": 3, "is_polar": false, "nearest_neighbours_Å": {"Hf–S": 2.48, "Sc–S": 2.5, "Ba–S": 3.52}, "neighbours": {"Ba": "12 S at 3.52 Å [BaS₁₂ cuboctahedron]", "Sc": "6 S at 2.50 Å [ScS₆ octahedron]", "Hf": "6 S at 2.48 Å [HfS₆ octahedron]", "S": "1 Hf at 2.48 Å, 1 Sc at 2.50 Å (Hf–S–Sc 180°) and 4 Ba at 3.52 Å"}, "lowest_mixture_of_other_formulas": [{"formula": "BaHfS3", "space_group": "Pnma", "share_of_atoms": 0.5, "formation_energy_eV_per_atom": -2.164, "structure_is_from": "the Materials Project"}, {"formula": "BaSc2S4", "space_group": "Pnma", "share_of_atoms": 0.263, "formation_energy_eV_per_atom": -2.345, "structure_is_by_analogy": true}, {"formula": "Ba3Sc2S6", "space_group": "R-3c", "share_of_atoms": 0.138, "formation_energy_eV_per_atom": -2.413, "structure_is_from": "our own calculations"}, {"formula": "BaS3", "space_group": "P-42_1m", "share_of_atoms": 0.1, "formation_energy_eV_per_atom": -1.321, "structure_is_from": "the Materials Project"}], "energy_above_that_mixture_meV_per_atom": 87}, "structure": {"cell": {"a": 9.958}, "sites": [["Ba", "8c", 0.25, 0.25, 0.25], ["Sc", "4a", 0, 0, 0], ["Hf", "4b", 0.5, 0.5, 0.5], ["S", "24e", 0.2507, 0, 0]], "relaxed_in": "r²SCAN+rVV10", "before_relaxation": {"source": "a calculated one from the Alexandria database", "space_group": "Fm-3m", "cell": {"a": 10.035}, "sites": [["Ba", "8c", 0.25, 0.25, 0.25], ["Sc", "4a", 0, 0, 0], ["Hf", "4b", 0.5, 0.5, 0.5], ["S", "24e", 0.2509, 0, 0]]}}, "notes_on_the_results": {"notes": ["Through its 12 S, Ba shares faces with 6 Ba, 4 Sc and 4 Hf, and corners with 12 Ba. Through its 6 S, Sc shares faces with 8 Ba, and corners with 6 Hf. Through its 6 S, Hf shares faces with 8 Ba, and corners with 6 Sc.", "The formation energy is relative to bcc Ba, hcp Sc (ferromagnetic in r²SCAN+rVV10, unlike the real metal; the moments lower that metal by about 40 meV per Sc atom), hcp Hf and orthorhombic S₈.", "The magnetic order is undecided, since the lowest states are too close to rank with confidence. One of them has a net moment of 0.4 μB per formula unit, and the values are for another."]}, "run_times": {"relaxation_and_ground_state": ["The learned potential PET-MAD, first guess at the structure, which DFT may not use (10 atoms): 16 s on 4 vCPUs (Intel Xeon).", "r²SCAN+rVV10 single point, 9 runs (10 atoms): from 4 s (5×5×5 k-mesh, light settings) to 13 s (5×5×5 k-mesh, spin-polarised, light settings) on 4 vCPUs (AMD EPYC), summing to 68 s.", "r²SCAN+rVV10 single point, 3 runs (20 atoms, 64 k-points, spin-polarised, light settings): 12 to 34 s each on 16 vCPUs (Intel Xeon), summing to 72 s.", "r²SCAN+rVV10 relaxation, 2 runs (10 atoms, 6×6×6 k-mesh, spin-polarised, 5 steps): 11 to 14 s each on 16 vCPUs.", "r²SCAN+rVV10 single point with band energies (10 atoms, 6×6×6 k-mesh, bands at 45 k-points): 10 s on 4 vCPUs (AMD EPYC).", "r²SCAN+rVV10 single point with density of states (10 atoms, 4×4×4 k-mesh, 8×8×8 k-mesh for the density of states): 6 s on 4 vCPUs (AMD EPYC).", "r²SCAN+rVV10+SOC single point with density of states (10 atoms, 4×4×4 k-mesh, 8×8×8 k-mesh for the density of states): 14 s on 16 vCPUs (Intel Xeon).", "Together these used 36 vCPU-minutes."]}}